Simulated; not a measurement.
{"formula": "C10H16CdN2O4S4", "space_group": "P-1", "property": "band gap under pressure", "method": {"name": "r²SCAN+rVV10, from cells of slightly less and more volume with the shape and atoms relaxed, at 0 K", "program": "dft", "known_error": "In our tests of r²SCAN on nine mostly stiff crystals without moments, the gap's dE/d ln V was on average 1.0 eV from the measured one and its dE/dP 7 meV per GPa, though a soft crystal's error per GPa can be many times that."}, "notes": ["Its molecules, chains or layers are only weakly bound to one another, so the modulus, and any slope per GPa, is rough.", "The remaining notes are on the crystal's structure and ground state.", "The gap in r²SCAN+rVV10 is typically 20 to 30% too narrow, by our tests."], "caution": "Some of these results are doubtful; see the notes after them.", "structure": {"cell": {"a": 5.957, "b": 8.532, "c": 9.362, "alpha": 121.98, "beta": 99.22, "gamma": 93.58}, "sites": [["N", "2i", 0.3613, 0.1417, 0.1524], ["H", "2i", 0.018, 0.4406, 0.8013], ["H", "2i", 0.0156, 0.74, 0.4233], ["H", "2i", 0.3079, 0.4932, 0.3434], ["H", "2i", 0.3468, 0.4775, 0.0785], ["H", "2i", 0.4296, 0.1066, 0.7016], ["H", "2i", 0.3781, 0.4193, 0.778], ["H", "2i", 0.4388, 0.7326, 0.4727], ["H", "2i", 0.4215, 0.761, 0.0759], ["Cd", "1a", 0, 0, 0], ["C", "2i", 0.0993, 0.6773, 0.3148], ["C", "2i", 0.3315, 0.6228, 0.3466], ["C", "2i", 0.4435, 0.6007, 0.202], ["C", "2i", 0.4311, 0.7788, 0.2009], ["C", "2i", 0.4382, 0.807, 0.8038], ["O", "2i", -0.0102, 0.8138, 0.1203], ["O", "2i", 0.2145, 0.0366, 0.423], ["S", "2i", 0.1609, 0.729, 0.7355], ["S", "2i", 0.1673, 0.8497, 0.2677]], "relaxed_in": "r²SCAN+rVV10", "starting_structure": "a measured one from the Crystallography Open Database"}, "values": {"gap_slope_with_pressure_meV_per_GPa": null, "gap_slope_with_log_volume_eV": null, "least_direct_gap_slope_with_log_volume_eV": 0.85, "hydrostatic_bulk_modulus_GPa": 14.2}, "ground_state": {"method": "r²SCAN+rVV10", "program": "dft", "energy_above_hull_meV_per_atom": 218, "band_gap_eV": 4.55, "magnetic_order": "none"}, "notes_on_the_results": {"notes": ["With 2% less and more volume (steps of 0.02 in ln V), and the shape and atoms relaxed, the pressure changes by +0.31 and −0.25 GPa, which is a bulk modulus of 14.2 GPa. Each 1% of volume changes a by 0.12%, b by 0.22% and c by 0.26%, and the angles too.", "The r²SCAN+rVV10 gap changes by −20 meV when squeezed and by +9 meV when stretched. Those make no single slope. The squeezed side alone gives a dE/d ln V of 1.00 eV and the stretched side 0.44, and neither counts as a result.", "The least direct gap changes by −21 meV when squeezed and by +13 meV when stretched, so its dE/d ln V is 0.85 eV and its dE/dP is −59.8 meV per GPa. The two sides differ, so that slope is rough.", "A slope of under 1 eV in the volume is within the method's error, so even its sign is unsure.", "The remaining notes are on the crystal's structure and ground state.", "Its volume ends 8% smaller than in the measured structure from which it began. The calculation leaves out thermal and zero-point expansion."]}, "run_times": {"this_property": ["r²SCAN+rVV10 relaxation in a fixed cell, 11 runs (37 atoms, 112 k-points): from 20 s (1 step) to 72 s (8 steps) on 16 vCPUs (AMD EPYC), summing to 8.6 min.", "r²SCAN+rVV10 single point with band energies, 3 runs (37 atoms, 36 k-points): from 14 s (bands at 77 k-points) to 16 s (bands at 80 k-points) on 16 vCPUs (AMD EPYC), summing to 46 s.", "Together these used 2.5 vCPU-hours."]}}